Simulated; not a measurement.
{"step": "CHNH* → CNH* + H*", "face": "C54-TiSi₂(131)", "about": "Part of a network of reactions for the thermal atomic layer deposition of TiSi2 on itself. The slab was cut from the crystal at rev-vdW-DF2's lattice (a = 4.805, b = 8.267, c = 8.541 Å), and is 7.5 Å thick, with its lowest 50% of atoms held and Si and Ti outermost. In rev-vdW-DF2 its surface energy is 10% above that of the lowest face that was tried, (111), at chemical potentials midway between those of the film's equilibria with its two neighbouring solids. In rev-vdW-DF2's tests of this slab with Cl, CO and an adatom, a finer k-mesh than the energies' moved an energy of adsorption by up to 0.01 eV (0.8%), a wider cell (where the site was the same) by 0.008 eV (0.5%), and more held layers by 0.01 eV (0.7%), where the percentages are of those energies' mean size. By rev-vdW-DF2's static energies this ending would take up more Si even at the film's Si-poor limit, so a lone fragment here binds to a face that would probably be partly covered. The film is taken to be this form of the crystal, though it may grow in another, or be amorphous.", "method": "Plane-wave PAW DFT in our DFT code. rev-vdW-DF2 made the structures and vibrations, from starts that learned potentials proposed, and r²SCAN+rVV10, optB88-vdW and RPBE are single points on those structures. optB88-vdW is close kin to rev-vdW-DF2, so their agreement shows little, and RPBE has no dispersion, so it binds large fragments too weakly. A star marks what is adsorbed. Each fragment is alone in its cell on a clean face, where a film that grows is crowded and rough. Energies are electronic, with no zero-point energy unless they say so. The slab is Ti24Si48, with its lowest 36 atoms held, in a cell of 1.11 nm² by 22.5 Å, with a dipole correction. Its k-mesh is 2×2 shifted for structures and 3×3 shifted for energies, which are extrapolated from a Gaussian smearing of 0.2 eV. Each energy had a search for lower electronic states. rev-vdW-DF2's also tested for a magnet, and the other methods have spin only where it found one. Wavenumbers are with the slab held still, so by the reduced mass the stretch of a bond to one of its atoms is too low, by up to about half where that atom is much the lighter. Reactants and products are each at their lowest found, and apart, from runs that aren't among those timed here. Atoms count as bonded within 1.22 times the sum of their covalent radii plus 0.1 Å, and hollows of different stacking aren't told apart.", "search": "The learned potential PET-MAD began 18 scans and 40 guesses with the bonds half made, and refined the lowest, which it also tried at 24 other places. Another learned potential climbed from 32 copies of the lowest tops. DFT tried 2 of the lowest paths, and a lower one may exist. Moves between sites and conformers are taken to be faster than the step. One calculator jumped between all these structures, which is the likely cause of any warning on its trajectory's energy.", "known_errors": ["Against 15 barriers of small molecules on Ru, Rh, Ir and NiAl, derived from measurements (three are those of functionals that match molecular beams, one of them RPBE), the mean absolute error was 0.41 eV (46% of the mean size) in rev-vdW-DF2, 0.50 (55%) in r²SCAN+rVV10, 0.35 (39%) in optB88-vdW and 0.16 (18%) in RPBE. On average rev-vdW-DF2 put the 7 from the gas 0.56 eV (77%) too low, the 5 splittings on the surface 0.29 eV (31%) too low and the 3 recombinations 0.28 eV (22%) too high. In rev-vdW-DF2, 29 differences between them of over 0.2 eV (0.87 on average) were 58% off, and 86% had the right sign. So rev-vdW-DF2 missed our pass mark (0.2 eV and 25%, with differences under 50% off and 85% right in sign). RPBE met it. Trends between faces are barely tested. No measured case had a halogen, a precursor or a large ligand, or was on Mo or a silicide.", "A random 162 steps were searched again on PET-MAD alone, about three times as hard and from another seed. In rev-vdW-DF2 its top was over 0.1 eV lower (about 14% of a typical barrier) in 24, and that much higher in 11. Only 10 of the lower ones were converged saddles that lead to the products, and those were at most 0.5 eV lower.", "As a test of the program alone, VASP made r²SCAN+rVV10 single points on the same structures for 1099 steps of smaller fragments without spin. Its barriers differed from our DFT code's by a mean 0.004 eV (0.6% of their mean size), and by at most 0.03."], "outcome": "The top is a saddle that was converged on DFT's forces, with a negative curvature along its mode. DFT relaxations from its two sides gave the structures before and after it. Those could stop at 0.05 eV/Å, so either may be a shelf and no true minimum.", "top_above_the_reactants_eV": {"rev-vdW-DF2": 0.82, "r²SCAN+rVV10": 0.92, "optB88-vdW": 0.86, "RPBE": 0.85, "range": "0.10 eV, 12% of their mean size (0.10 eV without RPBE)"}, "reaction_energy_eV": {"rev-vdW-DF2": 0.46, "r²SCAN+rVV10": 0.58, "optB88-vdW": 0.42, "RPBE": 0.58, "range": "0.16 eV, 31% of their mean size (0.16 eV without RPBE)", "signs": "agree"}, "rates": {"about": "By transition-state theory, at kT/h over the highest in free energy of the top and the two sides, with no tunnelling, diffusion or count of equivalent paths. Where two fragments meet, a constant is per site, and is to be multiplied by both coverages. The adsorbate's atoms vibrate harmonically on a rigid slab, with imaginary modes and those under 50 cm⁻¹ raised to that, which understates the entropy of what is loosely bound.", "°C": [200, 300, 400], "forward": {"rev-vdW-DF2_zero_point_change_to_the_top_eV": -0.2, "rev-vdW-DF2_prefactor_over_the_top_at_300_°C_per_s": "2.5e+13", "log10_rate_constant_per_s": {"rev-vdW-DF2": [6.7, 8.0, 8.9], "r²SCAN+rVV10": [5.6, 7.1, 8.1], "optB88-vdW": [6.2, 7.6, 8.5], "RPBE": [6.4, 7.7, 8.6], "range": [1.1, 0.9, 0.8], "range_without_RPBE": [1.1, 0.9, 0.8]}}, "backward": {"rev-vdW-DF2_zero_point_change_to_the_top_eV": -0.04, "rev-vdW-DF2_prefactor_over_the_top_at_300_°C_per_s": "1.9e+13", "log10_rate_constant_per_s": {"rev-vdW-DF2": [9.8, 10.5, 11.0], "r²SCAN+rVV10": [10.0, 10.7, 11.1], "optB88-vdW": [8.9, 9.7, 10.3], "RPBE": [10.8, 11.3, 11.7], "range": [1.9, 1.6, 1.4], "range_without_RPBE": [1.1, 1.0, 0.8]}}}, "in_rev-vdW-DF2": {"apart": {"CHNH*": "C to 1 Si and 1 Ti; N to 1 Si and 1 Ti", "CNH*": "C to 2 Si and 2 Ti; N to 2 Ti", "H*": "H to 2 Ti"}, "along_the_path": {"before": {"eV_against_the_top_on_the_structures_mesh": -0.61, "parting_C1–H2_Å": 1.14, "bonded": "C to 1 Si and 2 Ti; H to 1 Ti; N to 1 Ti"}, "top": {"eV_against_the_top_on_the_structures_mesh": 0.0, "parting_C1–H2_Å": 1.66, "bonded": "C to 1 Si and 2 Ti; H to 1 Ti; N to 1 Ti"}, "after": {"eV_against_the_top_on_the_structures_mesh": -0.21, "parting_C1–H2_Å": 2.42, "bonded": "C to 1 Si and 2 Ti; H to 1 Si and 1 Ti; N to 1 Ti"}}, "at_the_top": {"bonds_to_the_slab_Å": {"C1–Ti(s)": [1.99, 2.23], "C1–Si(s)": [2.05], "H2–Ti(s)": [1.79], "N3–Ti(s)": [2.01]}, "own_bonds_Å": {"C1–N3": 1.33, "N3–H4": 1.02}, "bader_charge_e": -1.43, "bader_charges_e": {"C1": -0.42, "H2": -0.19, "N3": -1.22, "H4": 0.39}, "work_function_eV": {"clean": 4.38, "with_it": 4.2}, "d_band_centre_of_the_bonded_atoms_when_clean_eV": 1.09, "largest_move_of_a_slab_atom_Å": 0.21, "wavenumbers_cm-1": "932i 167 317 372 402 454 506 671 1031 1316 1565 3394", "structure_Å": "C1 0.00 0.00 1.02; H2 -0.88 -1.41 1.03; N3 -0.50 0.93 1.82; H4 -0.09 1.16 2.73; Ti(s) -0.08 -1.21 -0.56; Ti(s) -1.09 1.68 0.05; Si(s) 1.69 0.50 -0.03"}}, "run_times": ["a search for a fragment's poses with the learned potential PET-MAD (76 atoms): 193 s on 16 vCPUs (Intel Xeon).", "a search for a step's saddles with the learned potential PET-MAD (76 atoms): 542 s on 16 vCPUs (AMD EPYC).", "rev-vdW-DF2 search for a saddle and its ends in our DFT code, with the learned potential PET-MAD choosing the steps (76 atoms): 442 s on 16 vCPUs (AMD EPYC).", "rev-vdW-DF2 relaxation of a slab in our DFT code (72 atoms): 31 s on 16 vCPUs (AMD EPYC).", "rev-vdW-DF2 single point on a slab in our DFT code, with a search for lower electronic states, 3 runs (72 to 76 atoms): 17 to 589 s each on 16 vCPUs (AMD EPYC, Intel Xeon).", "r²SCAN+rVV10 single point on a slab in our DFT code, with a search for lower electronic states, 2 runs (72 to 76 atoms): 97 to 120 s each on 16 vCPUs (AMD EPYC, Intel Xeon).", "optB88-vdW single point on a slab in our DFT code, with a search for lower electronic states, 2 runs (72 to 76 atoms): 33 to 41 s each on 16 vCPUs (AMD EPYC).", "RPBE single point on a slab in our DFT code, with a search for lower electronic states, 2 runs (72 to 76 atoms): 38 to 58 s each on 16 vCPUs (Intel Xeon).", "searches for saddles and their ends with a learned potential, and not DFT (76 atoms): 18 s on one shared H100.", "rev-vdW-DF2 force constants of an adsorbate by finite differences in our DFT code (76 atoms): 240 s on 16 vCPUs (AMD EPYC)."]}